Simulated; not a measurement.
{"step": "MoI4* → MoI3* + I*", "covered_by": "Zn*, 16 in the cell, or 14.3 a nm²", "face": "Mo(110)", "about": "Part of a network of reactions for the thermal atomic layer deposition of Mo on itself. The slab was cut from the crystal at rev-vdW-DF2's lattice (a = 3.149 Å), and is 6.7 Å thick, with its lowest 50% of atoms held. In rev-vdW-DF2's tests of this slab with Cl, CO and an adatom, a finer k-mesh than the energies' moved an energy of adsorption by up to 0.03 eV (1.5%), a wider cell (where the site was the same) by 0.02 eV (0.8%), and more held layers by 0.02 eV (0.9%), where the percentages are of those energies' mean size. ", "method": "Plane-wave PAW DFT in our DFT code. rev-vdW-DF2 made the structures and vibrations, from starts that learned potentials proposed, and r²SCAN+rVV10, optB88-vdW and RPBE are single points on those structures. optB88-vdW is close kin to rev-vdW-DF2, so their agreement shows little. RPBE has no dispersion, so it binds large fragments too weakly, to the slab and to each other. A star marks what is adsorbed. Energies are electronic, with no zero-point energy unless they say so. PET-MAD ran with D3 dispersion. The slab is Mo64, with its lowest 32 atoms held, in a cell of 1.12 nm² by 25 Å, with a dipole correction. Its k-mesh is 2×2 shifted for structures and 3×3 for energies, which are extrapolated from a Gaussian smearing of 0.2 eV. Each energy had a search for lower electronic states. rev-vdW-DF2's also tested for a magnet, and the other methods have spin only where it found one. In a bond or a structure the slab's atoms are marked (s) and the layer's (l), and z is from the slab's highest atom under the layer alone. Atoms count as bonded within 1.22 times the sum of their covalent radii plus 0.1 Å, and hollows of different stacking aren't told apart. Wavenumbers are with the slab held still, so by the reduced mass the stretch of a bond to one of its atoms is too low, by up to about half where that atom is much the lighter. The layer is held still too, so the stretch of a heavy atom's bond to one of its light atoms can be several times too low. The layer serves as the surface. Its atoms stay near their places in the lowest arrangement found in which all touch the slab, and none of the slab's moves by over about 1.8 Å. Each energy is taken against that layer alone. Whatever the equation names is added to the whole layer. Whether such a layer would form, or last at a process's temperature, isn't tested here. Each reactant and product is at its lowest found, in a cell of its own with the whole layer.", "the_layer_alone_in_rev-vdW-DF2": {"copies_by_their_bonds": {"Zn to 4 Mo": 16}, "contacts_of_bonding_length_between_copies": {"Zn–Zn": 32}}, "search": "The learned potential PET-MAD began 18 scans and 40 guesses with the bonds half made, and refined the lowest. DFT tried 3 of its lowest paths, and a lower one may exist. Moves between sites are taken to be faster than the step.", "known_errors": ["Against 15 barriers of small molecules on Ru, Rh, Ir and NiAl, derived from measurements (three are those of functionals that match molecular beams, one of them RPBE), the mean absolute error was 0.41 eV (46% of the mean size) in rev-vdW-DF2, 0.50 (55%) in r²SCAN+rVV10, 0.35 (39%) in optB88-vdW and 0.16 (18%) in RPBE. On average rev-vdW-DF2 put the 7 from the gas 0.56 eV (77%) too low, the 5 splittings on the surface 0.29 eV (31%) too low and the 3 recombinations 0.28 eV (22%) too high. In rev-vdW-DF2, 29 differences between them of over 0.2 eV (0.87 on average) were 58% off, and 86% had the right sign. So rev-vdW-DF2 missed our pass mark (0.2 eV and 25%, with differences under 50% off and 85% right in sign). RPBE met it. Trends between faces are barely tested. No measured case had a halogen, a precursor or a large ligand, or was on Mo or a silicide.", "In all 26 whole reactions that were checked against tabulated enthalpies (of metal halides, carbonyls and RuO₄), all four methods put the way from the gaseous precursor to the film too far uphill, by a mean 1.6 to 1.9 eV a molecule (47% to 57% of the mean size). Their spread doesn't show this error, and how it's shared among the steps is unknown.", "That check is of clean faces. Among spectators only two values were checked, water's binding among O on Ru and CO's barrier to burning among O on Rh (with 0.44 of a layer, against the measured 0.5), and the mean absolute error was 0.18 eV (20% of the mean size) in rev-vdW-DF2, 0.33 (37%) in r²SCAN+rVV10, 0.18 (21%) in optB88-vdW and 0.27 (30%) in RPBE. These are too few for a pass.", "A lower arrangement may exist. A fragment that is no step's reactant has seldom had such a start.", "Of 161 random states and tops on covered faces, a search twice as long from another seed found one lower by over 0.1 eV for 29 (18%), by 1.12 eV at most, and only a higher one for 25. It found one for 1 of the 2 that had none.", "In 14 random cases with no spin in the narrower cells, VASP's r²SCAN+rVV10 gave the saddles' heights over their two ends within 0.008 eV of this program's on average (1.0% of their mean size), and 0.04 eV at worst."], "outcome": "The top is a saddle that was converged on DFT's forces, with a negative curvature along its mode. DFT relaxations from its two sides gave the structures before and after it. Those could stop at 0.05 eV/Å, so either may be a shelf and no true minimum.", "top_above_the_reactants_eV": {"covered": {"rev-vdW-DF2": 0.36, "r²SCAN+rVV10": 0.32, "optB88-vdW": 0.32, "RPBE": 0.28, "range": "0.08 eV, 25% of their mean size (0.04 eV without RPBE)"}}, "top_above_the_free_molecule_eV": {"covered": {"rev-vdW-DF2": -2.54, "r²SCAN+rVV10": -3.01, "optB88-vdW": -2.61, "RPBE": -0.55, "range": "2.46 eV, 113% of their mean size (0.47 eV without RPBE)", "signs": "agree"}}, "rates": {"about": "By transition-state theory, at kT/h over the highest in free energy of the top and the two sides, with no tunnelling, diffusion or count of equivalent paths. Where two fragments meet, a constant is per site, and is to be multiplied by both coverages. The adsorbate's atoms vibrate harmonically on a rigid slab, with imaginary modes and those under 50 cm⁻¹ raised to that, which understates the entropy of what is loosely bound. They leave out the layer's own vibrations and the entropy of its arrangements. The products apart have no energy here, so no rise to them is counted.", "°C": [200, 300, 400], "forward": {"rev-vdW-DF2_zero_point_change_to_the_top_eV": -0.01, "rev-vdW-DF2_prefactor_over_the_top_at_300_°C_per_s": "3.6e+12", "log10_rate_constant_per_s": {"rev-vdW-DF2": [8.8, 9.5, 9.9], "r²SCAN+rVV10": [9.2, 9.8, 10.2], "optB88-vdW": [9.2, 9.8, 10.2], "RPBE": [9.6, 10.1, 10.5], "range": [0.8, 0.6, 0.6], "range_without_RPBE": [0.4, 0.3, 0.3]}}, "from_the_gas": {"about": "Of an ideal gas that is trapped at every collision, and then either leaves or takes this step, on 15 sites a nm².", "collisions_per_site_and_s_at_10_Pa": [3300.0, 3000.0, 2800.0], "log10_chance_per_collision": {"rev-vdW-DF2": [0.0, 0.0, 0.0], "r²SCAN+rVV10": [0.0, 0.0, 0.0], "optB88-vdW": [0.0, 0.0, 0.0], "RPBE": [-0.5, -1.2, -1.7], "range": [0.5, 1.2, 1.7], "range_without_RPBE": [0.0, 0.0, 0.0]}}}, "in_rev-vdW-DF2": {"apart": {"MoI4*": "Mo to 4 Zn; I to 2 Zn (×3); I to 1 Zn"}, "along_the_path": {"before": {"eV_against_the_top_on_the_structures_mesh": -0.36, "parting_Mo1–I4_Å": 2.84, "bonded": "Mo to 3 Zn; I to 1 Zn; I to 2 Zn (×3)"}, "top": {"eV_against_the_top_on_the_structures_mesh": 0.0, "parting_Mo1–I4_Å": 4.07, "bonded": "Mo to 3 Zn; I to 1 Zn (×2); I to 2 Zn (×2)"}, "after": {"eV_against_the_top_on_the_structures_mesh": -0.08, "parting_Mo1–I4_Å": 5.12, "bonded": "Mo to 3 Zn; I to 2 Zn; I to 1 Zn (×2); I to 3 Zn"}}, "at_the_top": {"bonds_to_the_slab_Å": {"Mo1–Zn(l)": [2.65, 2.7, 2.7], "I2–Zn(l)": [2.86], "I3–Zn(l)": [2.88], "I4–Zn(l)": [2.75, 2.8], "I5–Zn(l)": [2.88, 3.16]}, "own_bonds_Å": {"Mo1–I2": 2.75, "Mo1–I3": 2.69, "Mo1–I5": 2.79}, "bader_charge_e": -0.95, "bader_charges_e": {"Mo1": 0.57, "I2": -0.36, "I3": -0.39, "I4": -0.4, "I5": -0.38}, "work_function_eV": {"the_layer_alone": 4.59, "with_it": 4.59}, "moment_of_the_cell_μB": 1.65, "wavenumbers_cm-1": "26i 19 27 35 46 50 55 58 64 73 98 107 153 158 199", "structure_Å": "Mo1 0.00 0.00 4.27; I2 -0.17 2.70 4.79; I3 2.38 -0.96 5.07; I4 -0.78 -3.98 4.58; I5 -2.73 -0.31 4.72; Zn(l) 1.40 1.07 2.22; Zn(l) -1.30 1.01 2.12; Zn(l) -0.48 -1.54 2.16; Zn(l) 0.51 3.70 2.21; Zn(l) 2.18 -1.49 2.25; Zn(l) -2.27 -4.19 2.22; Zn(l) 0.57 -4.12 2.19; Zn(l) -3.27 -1.60 2.20; Zn(l) -4.08 1.04 2.20"}}, "run_times": ["a search for a fragment's layers with the learned potential PET-MAD (89 atoms): 1,170 s on 16 vCPUs (AMD EPYC).", "anneals by molecular dynamics, and relaxations with a learned potential, and not DFT (80 atoms): 114 s on one shared H100.", "relaxations with a learned potential, and not DFT (80 atoms): 1 s on one shared H100.", "rev-vdW-DF2 relaxation of a slab in our DFT code, 2 runs (80 atoms): 41 to 61 s each on 16 vCPUs (AMD EPYC).", "rev-vdW-DF2 single point on a slab in our DFT code, with a search for lower electronic states, 4 runs (80 to 85 atoms): 25 to 1,168 s each on 16 vCPUs (AMD EPYC, Intel Xeon).", "a search for a fragment's poses with the learned potential PET-MAD (85 atoms): 632 s on 16 vCPUs (Intel Xeon).", "a search for a step's saddles with the learned potential PET-MAD (85 atoms): 548 s on 16 vCPUs (AMD EPYC).", "rev-vdW-DF2 search for a saddle and its ends in our DFT code, with the learned potential PET-MAD choosing the steps (85 atoms): 6,703 s on 16 vCPUs (Intel Xeon).", "r²SCAN+rVV10 single point on a slab in our DFT code, with a search for lower electronic states, 2 runs (80 to 85 atoms): 216 to 572 s each on 16 vCPUs (AMD EPYC).", "optB88-vdW single point on a slab in our DFT code, with a search for lower electronic states, 2 runs (80 to 85 atoms): 76 to 358 s each on 16 vCPUs (AMD EPYC).", "RPBE single point on a slab in our DFT code, with a search for lower electronic states, 2 runs (80 to 85 atoms): 56 to 409 s each on 16 vCPUs (AMD EPYC, Intel Xeon).", "rev-vdW-DF2 force constants of an adsorbate by finite differences in our DFT code (85 atoms): 784 s on 16 vCPUs (AMD EPYC)."]}